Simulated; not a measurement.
{"material": "Pd(001) on Y₂O₃(110) (bixbyite structure)", "family": "metal films on oxides and halides", "design": {"metal": "Pd(001)", "substrate": "Y2O3(110)"}, "interface": "Pd(001) on Y₂O₃(110) (bixbyite structure)", "metal_structure": "fcc", "model": "A clean film on a clean face, at 0 K. It is strained to a common cell with at least six of its atoms to a layer, and never to a smaller one or a multiple of that, even where the two lattices match, so it usually meets the face at many different sites. The work of adhesion is the work to part them, or twice the metal's surface energy if that is less. The contact angle follows from it by the Young–Dupré equation.", "method": "r²SCAN+rVV10 with PAW at 450 eV, in the DFT code. The learned potential PET-MAD searched for the face's reconstruction and the film's placing, and DFT relaxed the lowest that it found, with the ceramic's lower half held and the film's outer layers rigid. There is no dipole correction. Each material's crystal and surface energy, and an insulator's band edges, were calculated once beforehand, and aren't among this design's timed runs.", "check_against_measurements": {"summary": "The work of adhesion was compared with published wetting, mostly read at second hand (Harding 1970, Ogino 1973, Li 1992, Gladkikh 2015, and others). Nearly all is of liquid drops, whose works were divided by 0.78, the median ratio of the liquids' measured tensions to the calculated surface energies. On 46 pairs, changes were 0.73 J/m² off, against 0.84 for predicting none, but changes of substrate alone were no better than predicting none, and Fe, Co and Ni on silica came out about 1 J/m² too low. So the least change is supported only for a change of metal. A single contact angle, fitted to all pairs, does better, at 0.60. Pairs that reacted in the laboratory were left out, though some are allowed here, such as Ti on MgO. The angle was not scored, and the height and the barrier are unchecked. Three pairs that were found later, on Y₂O₃ and BaTiO₃, were missed by 0.4 to 0.6 J/m², and leave those figures nearly as they are. Only 16 of the listed crystals were compared, so the rest are unchecked, as are films of Sb, Bi and compounds.", "properties": {"work of adhesion": {"bar": "missed, with an error in a change of 0.73 J/m² where at most 0.45 was allowed, and 73% of signs right where 80% were needed", "least_change_taken_as_resolved": "0.8 J/m²"}}, "failed": {"a work of adhesion's change between two substrates": "an error in a change of 0.68 J/m², against a bar of 0.45 and 0.60 for predicting no change"}}, "warnings": ["To fit the cell, the film is strained by over 7% in one direction, far more than a thick film would hold. The work to part is that strained film's, while the metal's surface energy, which sets the contact angle and caps the work of adhesion, is the unstrained one."], "caution": "Some of these results are doubtful; see the notes after them.", "work_of_adhesion_J_per_m2": 1.62, "work_to_part_J_per_m2": 1.62, "work_to_part_before_sides_relax_J_per_m2": 2.17, "work_to_part_by_PET_MAD_J_per_m2": 1.22, "given_back_as_sides_relax_J_per_m2": {"film": 0.38, "ceramic": 0.17}, "contact_angle_degrees": 103, "metal_surface_energy_J_per_m2": 2.1, "ceramic_surface_energy_mean_of_both_faces_J_per_m2": 1.51, "first_layer_above_highest_ceramic_atom_angstrom": 2.19, "first_layer_to_nearest_ceramic_atom": {"Pd–O": {"least_angstrom": 2.07, "mean_angstrom": 2.79, "film_atoms": 11, "film_atoms_near_the_least": 6, "near_means_within_angstrom": 0.35}, "Pd–Y": {"least_angstrom": 2.78, "mean_angstrom": 3.11, "film_atoms": 11, "film_atoms_near_the_least": 8, "near_means_within_angstrom": 0.35}}, "in_the_top_angstrom_of_a_cell_of_the_bare_face": "6 O and 4 Y", "area_angstrom2": 79.2, "film_principal_strains": [0.055, -0.0988], "angle_as_laid_between_film_shortest_in_plane_bond_and_face_shortest_repeat_degrees": 15.8, "k_mesh": [3, 3, 1], "electron_barrier_with_HSE06_edges_eV": 2.84, "ceramic_HSE06_gap_on_its_mesh_eV": 5.69, "barrier_range_over_the_middle_atoms_eV": 0.29, "barrier_definition": "The bulk's HSE06 conduction edge, lined up on the electrostatic potential at the slab's middle atoms, less the slab's r²SCAN+rVV10 Fermi level. The range is the span of those atoms' line-ups. That span is between single sites of a thin, relaxed slab, and isn't the mean's error. In 173 test designs the innermost atoms alone moved the mean by at most about 0.25 eV.", "bulk_HSE06_and_r2SCAN_edges_seconds_on_16_CPUs": 275, "structure_relaxed_by_PET_MAD": {"cell_angstrom": [[-3.055, 8.641, 0.0], [-9.165, 0.0, 0.0], [0.0, 0.0, 32.945]], "elements": ["O", "Y", "O", "O", "Y", "Y", "O", "O", "Y", "O", "Y", "O", "O", "O", "Y", "Y", "O", "O", "O", "Y", "O", "Y", "O", "O", "Y", "Y", "O", "O", "Y", "O", "Y", "O", "O", "O", "Y", "Y", "O", "O", "O", "Y", "O", "Y", "O", "O", "Y", "Y", "O", "O", "Y", "O", "Y", "O", "O", "O", "Y", "Y", "O", "O", "O", "Y", "O", "Y", "O", "O", "Y", "Y", "O", "O", "Y", "O", "Y", "O", "O", "O", "Y", "Y", "O", "O", "O", "Y", "Pd", "Pd", "Pd", "Pd", "Pd", "Pd", "Pd", "Pd", "Pd", "Pd", "Pd", "Pd", "Pd", "Pd", "Pd", "Pd", "Pd", "Pd", "Pd", "Pd", "Pd", "Pd", "Pd", "Pd", "Pd", "Pd", "Pd", "Pd", "Pd", "Pd", "Pd", "Pd", "Pd", "Pd", "Pd", "Pd", "Pd", "Pd", "Pd", "Pd", "Pd", "Pd", "Pd", "Pd"], "positions_angstrom": [[-3.92, 4.39, 5.5], [-7.374, 8.434, 5.7], [-6.876, 6.312, 5.565], [-9.703, 2.736, 5.732], [-4.6, 6.423, 5.876], [-7.662, 2.129, 5.909], [-5.504, 1.663, 5.784], [-2.401, 6.682, 6.081], [-1.822, 4.477, 6.059], [-5.33, 8.624, 6.123], [-4.784, 3.307, 7.224], [-8.303, 0.817, 7.447], [-8.297, 7.821, 7.514], [-7.094, 3.423, 7.501], [-7.466, 5.655, 7.609], [-1.335, 1.385, 7.526], [-9.658, 5.267, 7.75], [-5.146, 5.54, 7.792], [-2.595, 3.245, 7.749], [-10.524, 7.386, 7.859], [-2.322, 0.101, 9.156], [-7.428, 2.013, 9.287], [-5.114, 2.201, 9.238], [-2.597, 6.333, 9.424], [-4.58, 0.002, 9.524], [-1.542, 4.313, 9.504], [-9.64, 2.306, 9.548], [-7.107, 6.431, 9.734], [-4.792, 6.62, 9.734], [-9.907, 8.563, 9.817], [-1.72, 1.218, 11.097], [-9.642, 5.394, 11.198], [-7.105, 3.055, 11.22], [-2.582, 3.374, 11.29], [-10.891, 7.281, 11.364], [-4.781, 2.96, 11.364], [-5.115, 5.175, 11.445], [-3.914, 0.801, 11.519], [-3.914, 7.835, 11.528], [-7.44, 5.26, 11.606], [-6.966, 0.006, 12.935], [-10.501, 4.177, 13.002], [-0.721, 1.921, 13.006], [-6.838, 6.796, 13.166], [-7.634, 2.161, 13.259], [-4.58, 6.475, 13.238], [-2.326, 6.162, 13.329], [-5.372, 2.391, 13.49], [-4.772, 0.136, 13.504], [-8.316, 4.316, 13.576], [-10.89, 7.702, 14.886], [-5.263, 5.108, 14.964], [-2.209, 3.512, 14.965], [-4.057, 7.778, 15.035], [-1.328, 1.35, 15.104], [-7.458, 5.688, 15.126], [-3.532, 0.931, 15.232], [-8.142, 1.285, 15.304], [-8.695, 7.567, 15.296], [-4.382, 3.079, 15.369], [-8.428, 4.44, 16.728], [-4.431, 6.306, 16.741], [-11.272, 6.482, 16.734], [-5.581, 2.029, 16.982], [-1.513, 4.309, 16.999], [-7.655, 8.627, 17.077], [-6.606, 6.636, 17.071], [-0.983, 2.125, 17.203], [-7.778, 2.325, 17.284], [-3.767, 4.206, 17.373], [-7.858, 5.592, 18.644], [-3.532, 1.066, 18.798], [-4.111, 7.424, 18.633], [-8.845, 7.629, 18.649], [-4.68, 2.964, 18.894], [-11.008, 7.207, 18.831], [-8.225, 0.835, 18.84], [-10.051, 5.074, 19.002], [-6.754, 3.672, 18.918], [-1.316, 0.925, 18.997], [-10.762, 9.936, 20.853], [-8.999, 7.852, 20.805], [-7.054, 6.53, 22.066], [-9.772, 12.606, 20.98], [-14.261, 11.239, 21.412], [-13.021, 8.767, 21.641], [-11.426, 6.568, 21.534], [-12.654, 13.356, 21.011], [-6.652, 9.129, 20.913], [-14.186, 6.694, 20.457], [-16.195, 13.102, 21.402], [-11.354, 12.75, 23.176], [-9.769, 10.768, 23.081], [-8.289, 8.68, 23.121], [-5.754, 4.756, 23.416], [-14.375, 13.07, 23.444], [-12.769, 10.63, 23.512], [-11.056, 8.456, 23.445], [-9.464, 6.34, 23.369], [-16.304, 11.194, 23.316], [-14.87, 8.885, 23.469], [-13.188, 6.703, 23.471], [-11.002, 10.262, 25.499], [-9.336, 7.906, 25.499], [-7.67, 5.549, 25.499], [-9.058, 11.834, 25.499], [-14.613, 11.048, 25.499], [-12.947, 8.691, 25.499], [-11.28, 6.335, 25.499], [-12.669, 12.619, 25.499], [-7.392, 9.477, 25.499], [-14.891, 7.12, 25.499], [-16.279, 13.405, 25.499], [-10.864, 12.226, 27.445], [-9.197, 9.87, 27.445], [-7.531, 7.513, 27.445], [-5.864, 5.156, 27.445], [-14.474, 13.012, 27.445], [-12.808, 10.655, 27.445], [-11.141, 8.299, 27.445], [-9.475, 5.942, 27.445], [-16.418, 11.441, 27.445], [-14.752, 9.084, 27.445], [-13.086, 6.728, 27.445]]}, "structure_relaxed_by_DFT": {"cell_angstrom": [[-3.055, 8.641, 0.0], [-9.165, 0.0, 0.0], [0.0, 0.0, 32.945]], "elements": ["O", "Y", "O", "O", "Y", "Y", "O", "O", "Y", "O", "Y", "O", "O", "O", "Y", "Y", "O", "O", "O", "Y", "O", "Y", "O", "O", "Y", "Y", "O", "O", "Y", "O", "Y", "O", "O", "O", "Y", "Y", "O", "O", "O", "Y", "O", "Y", "O", "O", "Y", "Y", "O", "O", "Y", "O", "Y", "O", "O", "O", "Y", "Y", "O", "O", "O", "Y", "O", "Y", "O", "O", "Y", "Y", "O", "O", "Y", "O", "Y", "O", "O", "O", "Y", "Y", "O", "O", "O", "Y", "Pd", "Pd", "Pd", "Pd", "Pd", "Pd", "Pd", "Pd", "Pd", "Pd", "Pd", "Pd", "Pd", "Pd", "Pd", "Pd", "Pd", "Pd", "Pd", "Pd", "Pd", "Pd", "Pd", "Pd", "Pd", "Pd", "Pd", "Pd", "Pd", "Pd", "Pd", "Pd", "Pd", "Pd", "Pd", "Pd", "Pd", "Pd", "Pd", "Pd", "Pd", "Pd", "Pd", "Pd"], "positions_angstrom": [[-3.92, 4.39, 5.5], [-7.374, 8.434, 5.7], [-6.876, 6.312, 5.565], [-9.703, 2.736, 5.732], [-4.6, 6.423, 5.876], [-7.662, 2.129, 5.909], [-5.504, 1.663, 5.784], [-2.401, 6.682, 6.081], [-1.822, 4.477, 6.059], [-5.33, 8.624, 6.123], [-4.784, 3.307, 7.224], [-8.303, 0.817, 7.447], [-8.297, 7.821, 7.514], [-7.094, 3.423, 7.501], [-7.466, 5.655, 7.609], [-1.335, 1.385, 7.526], [-9.658, 5.267, 7.75], [-5.146, 5.54, 7.792], [-2.595, 3.245, 7.749], [-10.524, 7.386, 7.859], [-2.322, 0.101, 9.156], [-7.428, 2.013, 9.287], [-5.114, 2.201, 9.238], [-2.597, 6.333, 9.424], [-4.58, 0.002, 9.524], [-1.542, 4.313, 9.504], [-9.64, 2.306, 9.548], [-7.107, 6.431, 9.734], [-4.792, 6.62, 9.734], [-9.907, 8.563, 9.817], [-1.72, 1.218, 11.097], [-9.642, 5.394, 11.198], [-7.105, 3.055, 11.22], [-2.582, 3.374, 11.29], [-10.891, 7.281, 11.364], [-4.781, 2.96, 11.364], [-5.115, 5.175, 11.445], [-3.914, 0.801, 11.519], [-3.914, 7.835, 11.528], [-7.44, 5.26, 11.606], [-6.975, 0.007, 12.924], [-10.503, 4.178, 12.985], [-0.723, 1.922, 12.994], [-6.843, 6.8, 13.155], [-7.641, 2.161, 13.242], [-4.584, 6.475, 13.223], [-2.332, 6.159, 13.321], [-5.384, 2.384, 13.479], [-4.784, 0.138, 13.489], [-8.319, 4.313, 13.564], [-10.904, 7.707, 14.862], [-5.274, 5.101, 14.94], [-2.226, 3.504, 14.934], [-4.07, 7.78, 15.019], [-1.338, 1.348, 15.078], [-7.464, 5.693, 15.097], [-3.542, 0.926, 15.212], [-8.16, 1.281, 15.278], [-8.712, 7.565, 15.273], [-4.393, 3.071, 15.348], [-8.448, 4.444, 16.687], [-4.445, 6.298, 16.702], [-11.289, 6.472, 16.69], [-5.599, 2.027, 16.954], [-1.536, 4.303, 16.951], [-7.672, 8.618, 17.036], [-6.618, 6.626, 17.041], [-0.996, 2.13, 17.167], [-7.797, 2.33, 17.24], [-3.785, 4.2, 17.345], [-7.876, 5.576, 18.583], [-3.536, 1.084, 18.709], [-4.133, 7.424, 18.586], [-8.86, 7.602, 18.605], [-4.706, 2.96, 18.849], [-11.028, 7.193, 18.772], [-8.238, 0.798, 18.746], [-10.07, 5.065, 18.936], [-6.791, 3.637, 18.887], [-1.324, 0.922, 18.939], [-10.766, 9.958, 20.742], [-8.99, 7.791, 20.756], [-6.914, 6.696, 22.195], [-9.703, 12.81, 20.924], [-14.345, 11.166, 21.39], [-12.998, 8.765, 21.567], [-11.398, 6.572, 21.452], [-12.741, 13.252, 20.923], [-6.693, 9.102, 20.794], [-14.252, 6.712, 20.397], [-16.165, 13.142, 21.337], [-11.349, 12.846, 23.053], [-9.814, 10.844, 22.933], [-8.305, 8.8, 23.007], [-5.731, 4.769, 23.342], [-14.314, 13.07, 23.34], [-12.678, 10.668, 23.393], [-11.021, 8.482, 23.336], [-9.43, 6.409, 23.232], [-16.339, 11.254, 23.262], [-14.822, 8.978, 23.385], [-13.16, 6.72, 23.37], [-10.959, 10.258, 25.369], [-9.292, 7.901, 25.369], [-7.626, 5.544, 25.369], [-9.015, 11.829, 25.369], [-14.569, 11.043, 25.369], [-12.903, 8.687, 25.369], [-11.236, 6.33, 25.369], [-12.625, 12.614, 25.369], [-7.348, 9.472, 25.369], [-14.847, 7.116, 25.369], [-16.236, 13.4, 25.369], [-10.82, 12.222, 27.315], [-9.154, 9.865, 27.315], [-7.487, 7.508, 27.315], [-5.821, 5.152, 27.315], [-14.43, 13.007, 27.315], [-12.764, 10.65, 27.315], [-11.098, 8.294, 27.315], [-9.431, 5.937, 27.315], [-16.375, 11.436, 27.315], [-14.708, 9.079, 27.315], [-13.042, 6.723, 27.315]]}, "notes_on_the_results": {"warnings": ["The first layer's atoms have moved sideways against one another by 0.7 Å in rms, so that layer has turned or rearranged under the rest of the film, and the results are for that structure. In PET-MAD this placing takes 1.22 J/m² to part, against a median of 1.18 for all 16."]}, "run_times": ["search of a film's placings with PET-MAD (124 atoms): 180 s on 16 vCPUs (AMD EPYC).", "r²SCAN+rVV10 relaxation of a slab, 5 runs (44 to 124 atoms): 41 to 972 s each on 16 vCPUs (AMD EPYC, Intel Xeon).", "r²SCAN+rVV10 levels of a slab (124 atoms): 88 s on 16 vCPUs (AMD EPYC)."]}